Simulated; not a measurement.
{"formula": "NiV2F12", "space_group": "P-1", "property": "one free layer's structure and bands, and the energy to peel it off the crystal", "method": {"name": "r²SCAN+U+rVV10 (U = 2.4 eV on Ni and 1 eV on V), with HSE06 for the gap that is marked so", "program": "dft", "known_error": "Layers with moments or a Hubbard U are all but untested against measurement, and in our tests of r²SCAN+rVV10 on others its exfoliation energies lay within the wide scatter of measurements for three crystals and 35% under the one measurement for a fourth, the gaps of 11 monolayers were on average a fifth narrower than tunnelling spectra give on a substrate (which itself narrows them), and the ionisation energies of three dichalcogenides were within 0.15 eV of the usual values on a substrate, so that with the narrow gaps their affinities came out 0.4 to 0.6 eV too large, while wide-gap BN's ionisation energy was 1.5 eV too small. Those tests were all without HSE06."}, "notes": ["Here k is in the reciprocal vectors of the layer's cell.", "The layer's gap and levels depend on the Hubbard U, and on the program: in our tests on three such layers, two programs' gaps differed by 0.03 to 0.5 eV.", "The layer's values leave out spin–orbit coupling.", "The free layer keeps the order of spins that it has within the crystal, and no other was tried.", "The shortest contact between the crystal's layers is F–F.", "The layer was relaxed with about 14 Å of vacuum between its images, keeping its symmetry, and wasn't tested for distortions or unstable vibrations. Its cell is converged to about 0.3% by its stress, with any steps made between relaxations in fixed cells.", "The space group and the ground state are the bulk crystal's, as are the sizes of the errors in the later notes, though their warnings about the method hold for the layer too.", "The remaining notes are on the crystal's structure and ground state.", "In our tests on five chlorides and bromides, the gap in r²SCAN with a U was up to 1.5 eV too narrow. We have tested no fluoride, whose gap may be several eV too narrow.", "r²SCAN+U+rVV10 can choose the wrong magnetic order, or give one to a crystal that really has none."], "caution": "Some of these results are doubtful; see the notes after them.", "structure": {"free_layer": {"layer_group_in_its_standard_setting": "p-1", "cell": {"a": 4.797, "b": 5.169, "gamma": 117.15}, "columns": ["element", "x", "y", "height_Å", "moment_within_its_sphere_μB"], "atoms": [["Ni", 0.0, 0.0, 0.0, 1.75], ["V", 0.6706, 0.3667, -2.136, 0.01], ["V", 0.3294, 0.6333, 2.136, 0.01], ["F", 0.9119, 0.4885, -3.498, 0.0], ["F", 0.3867, 0.0712, -2.945, 0.0], ["F", 0.4896, 0.5833, -2.37, 0.0], ["F", 0.8761, 0.1558, -1.592, 0.03], ["F", 0.9621, 0.6613, -1.071, 0.02], ["F", 0.444, 0.226, -0.548, 0.02], ["F", 0.556, 0.774, 0.548, 0.02], ["F", 0.0379, 0.3387, 1.071, 0.02], ["F", 0.1239, 0.8442, 1.592, 0.03], ["F", 0.5104, 0.4167, 2.37, 0.0], ["F", 0.6133, 0.9288, 2.945, 0.0], ["F", 0.0881, 0.5114, 3.498, 0.0]], "relaxed_in": "r²SCAN+U+rVV10 (U = 2.4 eV on Ni and 1 eV on V)"}, "bulk_crystal": {"cell": {"a": 4.797, "b": 5.169, "c": 8.438, "alpha": 74.38, "beta": 89.78, "gamma": 62.85}, "sites": [["Ni", "1a", 0, 0, 0], ["V", "2i", 0.2608, 0.5115, 0.7359], ["F", "2i", 0.0232, 0.2707, 0.4344], ["F", "2i", 0.0032, 0.7342, 0.8672], ["F", "2i", 0.0698, 0.2659, 0.802], ["F", "2i", 0.438, 0.7404, 0.7078], ["F", "2i", 0.4629, 0.7383, 0.066], ["F", "2i", 0.4816, 0.7331, 0.3627]], "relaxed_in": "r²SCAN+U+rVV10 (U = 2.4 eV on Ni and 1 eV on V)", "starting_structure": "a guess, made by putting other elements into another crystal's structure, and relaxing or resizing it with learned potentials"}}, "values": {"exfoliation_energy_meV_per_Å2": 16.0, "exfoliation_energy_meV_per_atom": 24, "layer_band_gap_eV": 2.46, "layer_gap_is_direct": null, "layer_least_direct_gap_within_one_spin_eV": 2.5, "layer_least_direct_gap_at": "k = (0.5, 0)", "layer_band_gap_hse06_eV": 3.35, "layer_ionisation_energy_eV": 9.37, "layer_electron_affinity_eV": 6.92, "layer_magnetic_order": "ferromagnetic", "layer_net_moment_μB_per_formula_unit": 2.0, "layer_thickness_between_outermost_nuclei_Å": 7.0, "layer_strain_when_freed_percent": 0.0, "layer_spacing_in_the_crystal_Å": 8.05, "shortest_contact_between_layers_Å": 2.8}, "ground_state": {"method": "r²SCAN+U+rVV10", "program": "dft", "energy_above_hull_meV_per_atom": 0, "magnetic_order": "ferromagnetic", "kind_of_order_is_decided_in_this_method": false}, "notes_on_the_results": {"notes": ["The layer's gap comes out indirect, with its valence top at k = (0.5, 0) and its conduction bottom at Γ, but by under 0.1 eV, too little for the method to settle.", "In HSE06, by the DFT code, at the same positions and without spin–orbit coupling, the layer's gap is 3.35 eV. The crystal's gap in HSE06 is 3.32 eV.", "The remaining notes are on the crystal's structure and ground state.", "The magnetic order is undecided, since the lowest states are too close to rank with confidence."]}, "run_times": {"this_property": ["r²SCAN+U+rVV10 single point, 8 runs (15 atoms, spin-polarised): from 9 s to 15 s (both of those: 100 k-points) on 16 vCPUs, summing to 92 s.", "r²SCAN+U+rVV10 relaxation in a fixed cell, 4 runs (15 atoms, 25 k-points, spin-polarised, cell with vacuum): from 12 s (6 steps) to 19 s (5 steps) on 16 vCPUs (Intel Xeon), summing to 57 s.", "r²SCAN+U+rVV10 single point with band energies, 2 runs (15 atoms, 25 k-points, spin-polarised, cell with vacuum): 13 s (bands at 46 k-points) and 20 s (bands at 102 k-points) on 16 vCPUs (AMD EPYC).", "HSE06 single point with band energies, 2 runs (15 atoms, spin-polarised): 47 s (48 k-points, bands at 4 k-points) and 62 s (20 k-points, bands at 7 k-points, cell with vacuum) on 16 vCPUs (Intel Xeon).", "Together these used 78 vCPU-minutes."]}}